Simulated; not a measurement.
{"formula": "SbF5", "space_group": "C2/c", "property": "dielectric response", "method": {"name": "r²SCAN perturbation theory for the field, and r²SCAN+rVV10 finite displacements for the vibrations, at 0 K", "program": "dft", "known_error": "In our tests against measurements, in r²SCAN, electronic permittivities of main-group and closed-shell compounds were typically 4% too high (65 crystals), and static ones under 20 were 4% off (85, mostly measured at room temperature)."}, "notes": ["The indices and the reflectance, at normal incidence, hold well below the gap and above the vibrations, and the polarisability is by Clausius and Mossotti's relation. A single permittivity is a mean over directions, and the single index and the reflectance follow from the mean electronic permittivity. The principal indices are listed lowest first, and the birefringence is their spread.", "Tensors have x along a and y in the plane of a and b, and a Born tensor is that of the atom at its site's listed position, with a row for each direction of the field. An element's sites are numbered in the structure's order.", "The listed frequencies are harmonic, at Γ and transverse, with each degenerate set given once. Stability away from Γ wasn't calculated.", "The values leave out spin–orbit coupling.", "The remaining notes are on the crystal's structure and ground state.", "The gap of a halide in r²SCAN+rVV10 is typically 25 to 35% too narrow, by our tests."], "caution": "The crystal's structure or ground state is in some doubt; see the notes after the results.", "values": {"static_permittivity": 5.47, "electronic_permittivity": 2.18, "ionic_permittivity": 3.29, "refractive_index": 1.48, "principal_refractive_indices": [1.46, 1.472, 1.499], "birefringence": 0.039, "reflectance_below_the_gap": 0.037, "electronic_polarisability_Å3_per_formula_unit": 5.41, "static_permittivity_tensor": [[4.24, 0, -2.4], [0, 3.32, 0], [-2.4, 0, 8.85]], "electronic_permittivity_tensor": [[2.18, 0, -0.03], [0, 2.13, 0], [-0.03, 0, 2.24]], "born_charges_e": [{"site": "Sb", "mean": 4.21, "tensor": [[4.03, -0.12, -0.41], [0.04, 3.79, 0.06], [-0.41, 0.38, 4.81]]}, {"site": "F1", "mean": -1.17, "tensor": [[-0.83, 0, 0.66], [0, -0.65, 0], [0.65, 0, -2.01]]}, {"site": "F2", "mean": -0.76, "tensor": [[-0.71, -0.18, 0.05], [-0.19, -0.91, 0.04], [0.04, 0.02, -0.66]]}, {"site": "F3", "mean": -0.76, "tensor": [[-0.89, -0.14, -0.17], [-0.13, -0.66, -0.1], [-0.16, -0.09, -0.74]]}], "infrared_active_frequencies_cm-1": [70, 75, 121, 137, 150, 157, 203, 227, 246, 249, 264, 301, 380, 464, 704, 707, 709, 720], "permittivity_that_each_adds": [0.02, 0.01, 0.01, 0.07, 0.01, 2.18, 0.02, 0.2, 0.02, 0.0, 0.24, 0.01, 0.09, 0.26, 0.03, 0.06, 0.05, 0.02], "other_optical_frequencies_cm-1": [84, 105, 121, 171, 180, 186, 264, 304, 310, 336, 500, 619, 622, 665, 666], "highest_polar_longitudinal_frequency_cm-1": 749}, "structure": {"cell": {"a": 9.496, "b": 4.891, "c": 7.557, "beta": 113.87}, "sites": [["Sb", "4a", 0, 0, 0], ["F", "4e", 0, 0.1543, 0.25], ["F", "8f", 0.0925, 0.314, 0.959], ["F", "8f", 0.1924, 0.1523, 0.6382]], "relaxed_in": "r²SCAN+rVV10", "starting_structure": "a calculated one from the Alexandria database"}, "ground_state": {"method": "r²SCAN+rVV10", "program": "dft", "energy_above_hull_meV_per_atom": 0, "magnetic_order": "none"}, "notes_on_the_results": {"notes": ["Of the 3.29 that the ions add to the mean permittivity, 2.18 comes from the vibration at 157 cm⁻¹ (kinetic energy 62% F and 38% Sb). The polar vibrations' mean frequency, weighted by what each adds and taken over inverse squares, is 178 cm⁻¹. That leaves out those under 137 cm⁻¹, which together add only 0.03.", "The lowest optical vibration's kinetic energy is 57% Sb and 43% F, and the highest one's 77% F and 23% Sb.", "The structure's symmetry forbids piezoelectricity.", "The remaining notes are on the crystal's structure and ground state.", "The crystal's relaxation moved far from the starting structure."]}, "run_times": {"this_property": ["r²SCAN+rVV10 finite-difference Γ-point phonons with their ground state (12 atoms, 60 k-points): 30 s on 16 vCPUs (AMD EPYC).", "r²SCAN DFPT permittivity and Born charges with their ground state (12 atoms, 60 k-points, further k-points of its own for the field's response): 13 s on 16 vCPUs (AMD EPYC).", "Together these used 11 vCPU-minutes."]}}